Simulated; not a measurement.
{"formula": "LaYNb", "space_group": "P4/nmm", "property": "orbital make-up of the electronic states", "method": {"name": "r²SCAN, with Löwdin's projections of the states", "program": "our DFT code", "known_error": "In our tests on 61 crystals, our DFT code and VASP agreed within 0.05 eV on a centre and 1 point on a share nine times in ten, but another choice of orbitals often changes a share by 10 to 60% of itself, and typically moves a centre by 0.1 eV, or by 0.3 for an early metal's d and 0.7 for a metal's p."}, "notes": ["Our DFT code projects the states on free atoms' orbitals, made orthogonal by Löwdin's method, and our own script averages over energy, so counts and shares are approximate.", "The remaining notes are on the crystal's structure and ground state.", "r²SCAN can give a metal moments that are too large, or that the real one lacks, and can choose the wrong order."], "caution": "The crystal's structure or ground state is in some doubt; see the notes after the results.", "structure": {"origin_choice": 2, "cell": {"a": 3.586, "c": 13.561}, "sites": [["La", "2c", 0.25, 0.25, 0.1014], ["Y", "2c", 0.25, 0.25, 0.6947], ["Nb", "2c", 0.25, 0.25, 0.4575]], "relaxed_in": "r²SCAN", "starting_structure": "a calculated one from the Alexandria database"}, "values": {"filled_shells": null, "shares_at_the_fermi_level_percent": null}, "ground_state": {"method": "r²SCAN", "program": "our DFT code", "energy_above_hull_meV_per_atom": 121, "magnetic_order": "ferromagnetic", "kind_of_order_is_decided_in_this_method": false}, "notes_on_the_results": {"notes": ["A run for this analysis departs from the ground state's: a moment differs by 0.40 μB. So one of the two isn't converged, or they are in different states. For that reason its figures, which follow, don't count as the crystal's values. Filled states per atom, of the shells that this analysis covers, with their centre, and in brackets their mean energies around the 10% and the 90% mark: La 5d, 2.4 electrons at −0.91 eV (−1.90 to −0.20); La 4f, 0.1 electrons at −0.52 eV (−1.36 to −0.06); Y 4d, 1.9 electrons at −1.28 eV (−2.62 to −0.24); Nb 4d, 4.3 electrons at −1.66 eV (−2.87 to −0.47). Energies are from the Fermi level, and states are counted down to −12 eV, or −17 for La 5d, Y 4d and Nb 4d. A shell may have gaps between its marks, and a little weight in a distant band can pull either one far out. The d shells of La and Y are wide enough to take in part of their neighbours' states, so their counts can be too high. The f shell of La is empty in the free atom, so what is counted in it is mixed in from other states, and depends much on the projection.", "A run for this analysis departs from the ground state's: a moment differs by 0.40 μB. So one of the two isn't converged, or they are in different states. For that reason its figures, which follow, don't count as the crystal's values. States at the Fermi level, per eV and per atom of each element: La 5d 1.194, La 4f 0.160, Y 4d 0.892 and Nb 4d 0.701. So the states there are 37% La 5d, 5% La 4f, 27% Y 4d, 21% Nb 4d and 10% in other orbitals. The d shells of La and Y are wide enough to take in part of their neighbours' states, so their shares can be too high. The f shell of La is empty in the free atom, so its share depends much on the projection. All the states, of both spins, per eV and atom: 1.087 at the Fermi level. Below it they average 1.121 over 0.3 eV and 1.365 over 1.5 eV, and above it 1.546 and 1.443. Within 1.5 eV of the Fermi level, and averaged over about 0.1 eV, that density is highest (1.82) at −1.40 eV. It is lowest (1.01) at −0.65 eV.", "The remaining notes are on the crystal's structure and ground state.", "The magnetic order is undecided, since the lowest states are too close to rank with confidence."]}, "run_times": {"this_property": ["Our DFT code, r²SCAN single point with density of states, 4 runs (6 atoms, 1,620-point k-mesh for the density of states, spin-polarised): from 21 s (300 k-points) to 56 s (900 k-points) on 16 vCPUs (AMD EPYC), summing to 2.3 min."]}}